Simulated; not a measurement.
{"formula": "Zr2In5", "space_group": "P4/mbm", "property": "electric field gradients and quadrupole couplings", "method": {"name": "r²SCAN", "program": "dft", "known_error": "In our tests on 74 crystals, 83 quadrupole couplings of various elements lay typically 10% from the measured ones, and within 25% four times in five, though small ones can be far off."}, "notes": ["The gradients are for atoms at rest. Vzz is the tensor's principal value of largest size. A coupling is the size of eQVzz/h, for the isotope's tabulated quadrupole moment Q (Stone, IAEA, INDC(NDS)-0833, 2021). A site's number counts its element's sites in the structure's order.", "Spin–orbit coupling is left out, which can move the gradients at and beside In. In our tests it moved some heavy elements' by next to nothing, and Bi's in Bi₂Se₃ by over half."], "caution": "Some of these results are doubtful; see the notes after them.", "structure": {"cell": {"a": 10.352, "c": 3.099}, "sites": [["Zr", "4g", 0.1804, 0.6804, 0], ["In", "2c", 0, 0.5, 0.5], ["In", "8j", 0.0612, 0.2086, 0.5]], "relaxed_in": "r²SCAN", "starting_structure": "a calculated one, made by putting other elements into a structure from the Materials Project or the Crystallography Open Database and relaxing it with the learned potential PET-OMat"}, "values": {"sites": {"Zr": {"Vzz_1e21_V_per_m2": -5.78, "asymmetry": 0.48, "isotope": "91Zr", "quadrupole_coupling_size_MHz": 24.6, "highest_NQR_line_MHz": 7.08}, "In1": {"Vzz_1e21_V_per_m2": 17.4, "asymmetry": 0.95, "Vzz_axis": "at right angles to c", "isotope": "115In", "quadrupole_coupling_size_MHz": 325, "highest_NQR_line_MHz": 50.0}, "In2": {"Vzz_1e21_V_per_m2": 17.3, "asymmetry": 0.97, "Vzz_axis": "at right angles to c", "isotope": "115In", "quadrupole_coupling_size_MHz": 322, "highest_NQR_line_MHz": 49.4}}}, "ground_state": {"method": "r²SCAN", "program": "dft", "energy_above_hull_meV_per_atom": 0, "magnetic_order": "none"}, "notes_on_the_results": {"notes": ["By Löwdin's projections, In1's p orbital along the axis of Vzz holds 0.56 electrons, and the two across it 0.77 each on average; In2's p orbital along the axis of Vzz holds 0.55 electrons, and the two across it 0.77 each on average. These counts move charge from anions to cations, so they compare only between sites with like neighbours, and to about 0.03 electron. In our tests such counts followed large changes of a gradient, but not always those of about 10%.", "At Zr, a coarser mesh of k-points may change the gradient by up to a quarter, or by 0.04 × 10²¹ V/m² where it is small.", "Where the asymmetry is near 1, Vzz's sign and axis say little."]}, "run_times": {"this_property": ["r²SCAN single point with electric field gradients (14 atoms, 600 k-points): 17 s on 16 vCPUs (AMD EPYC).", "r²SCAN single point with electric field gradients (14 atoms, 256 k-points): 23 s on 4 vCPUs (AMD EPYC).", "r²SCAN single point (14 atoms, 256 k-points): 36 s on 4 vCPUs (AMD EPYC).", "Together these used 8.5 vCPU-minutes."]}}